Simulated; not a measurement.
{"material": "amorphous Ge₂₀Te₅₁Se₂₉", "family": "selector and phase-change alloys", "design": {"base": "Te", "second": "Ge", "second_percent": 20, "third": "Se", "third_percent": 29, "fourth": null, "fourth_percent": 0}, "nominal_atomic_percent": {"Ge": 20.0, "Se": 29.0, "Te": 51.0}, "method": "One cell of this glass, which learned potentials quenched from the melt and DFT then relaxed. One cell's values scatter about the glass's. The melts were cooled under a load, which was chosen to bring six trial glasses near their measured densities. So fast a quench leaves more disorder than a real glass has, and the composition may really crystallise or unmix. VASP then calculated the cells in r²SCAN+rVV10 at one k-point, without spin. A cell counts as relaxed if no force is over 0.15 eV/Å. A learned potential proposes how the ions follow a strain or a field, and directions in which it slides are pinned. That can leave one cell's modulus a fifth too high. The moduli are Voigt's averages, an upper bound. Neighbours are counted within 0.4 Å of the sum of their covalent radii but not across four-membered rings, and their means are over the atoms. The mean bond length averages each kind of bond's median. The formation energy is from the elements' crystals and molecules, whose runs had their own cutoff and k-meshes, with no correction. The electrons' responses are plain r²SCAN's. The spectrum is of independent electrons on a finer mesh, with the empty bands raised by HSE06's shift. Tauc's line is fitted where α is 100,000 to 400,000 per cm. The index is at 1550 nm, from that spectrum alone. The index leaves out the defects' absorption, below the Tauc gap or under 0.25 eV in r²SCAN. A nearly gapless cell's index can be a fifth from the others'.", "check_against_measurements": {"summary": "Against measurements on chalcogenide films and glasses, this method's mean error, and its root-mean-square error in a change, were: density 3% low and 4% (32 cases, and 1 with no value); Young's modulus 14% low and 20% (32 cases); index 7% high and 11% (18 cases); dielectric constant κ 4% high and 24% (8 cases, and 2 with no value); Tauc gap 22% low and 29% (27 cases). Over amorphous materials of all sorts, they were 1% high and 2% for 50 bond lengths, and 1% high and 13% for 53 coordination numbers. Between like materials the Tauc gap did no better than predicting no change. There were too few cases to judge dielectric constant κ. No formation energy or thermal conductivity was compared.", "properties": {"density": {"bar": "met", "least_change_taken_as_resolved": "10%"}, "Young's modulus": {"bar": "missed, with an error in a change of 20%, against a bar of 13% and 44% for predicting no change", "least_change_taken_as_resolved": "22%"}, "refractive index": {"bar": "missed, with an error in a change of 11%, against a bar of 3.5% and 22% for predicting no change", "least_change_taken_as_resolved": "13%"}, "mean bond length": {"bar": "missed, with an error in a change of 2.7% among films, against a bar of 2% and 22% for predicting no change", "least_change_taken_as_resolved": "4%"}, "mean coordination number": {"bar": "missed, with an error in a change of 13% (15% among films), against a bar of 10% and 69% for predicting no change", "least_change_taken_as_resolved": "17%"}}, "failed": {"Tauc gap, between like materials": "an error in a change of 29%, against a bar of 9% and 24% for predicting no change"}}, "atoms_in_the_cell": {"Ge": 20, "Se": 29, "Te": 51}, "density_g_per_cm3": 4.9, "youngs_modulus_gpa": 15.358, "mean_coordination": 2.44, "mean_bond_length_angstrom": 2.571, "formation_energy_ev_per_atom": -0.019, "bulk_modulus_gpa": 12.589, "shear_modulus_gpa": 5.922, "failures": [], "structure_from_the_learned_potential": {"cubic_cell_side_angstrom": 15.022, "positions_angstrom": {"Ge": [[0.334, 12.739, 8.178], [6.986, 11.16, 5.239], [13.503, 8.873, 5.266], [3.586, 12.523, 14.886], [12.84, 0.305, 7.774], [2.163, 14.371, 8.555], [11.059, 4.041, 14.779], [9.399, 1.938, 2.193], [14.482, 9.948, 1.714], [10.07, 12.83, 11.341], [3.46, 7.315, 2.857], [4.573, 10.209, 2.601], [8.028, 14.604, 4.41], [0.234, 5.655, 6.721], [10.913, 9.281, 2.628], [5.112, 0.595, 6.419], [11.827, 11.86, 0.205], [1.031, 9.138, 8.018], [5.448, 12.565, 8.211], [11.989, 4.052, 7.463]], "Se": [[8.857, 3.207, 0.25], [14.135, 12.079, 0.716], [12.812, 2.142, 6.234], [12.084, 13.671, 12.312], [8.004, 9.353, 6.395], [6.767, 11.06, 2.884], [2.838, 14.873, 6.333], [13.855, 13.576, 6.518], [4.84, 11.733, 6.06], [8.814, 12.635, 5.478], [1.65, 11.171, 6.918], [5.678, 14.795, 4.222], [10.549, 14.714, 8.21], [5.294, 2.919, 6.624], [2.966, 11.913, 2.095], [2.079, 9.308, 10.1], [8.343, 3.106, 3.952], [6.554, 14.667, 8.025], [4.836, 8.321, 1.177], [2.011, 7.221, 6.986], [1.18, 8.952, 0.407], [8.666, 14.688, 2.096], [11.718, 10.212, 13.511], [11.16, 14.019, 14.448], [10.392, 11.522, 2.062], [3.682, 13.015, 9.771], [12.759, 8.314, 1.516], [3.678, 9.075, 4.486], [11.201, 9.383, 4.988]], "Te": [[10.929, 5.777, 5.798], [13.842, 6.325, 4.627], [10.115, 3.081, 8.998], [8.544, 7.013, 10.713], [6.152, 12.783, 14.841], [6.692, 3.193, 9.099], [3.731, 1.719, 2.698], [6.623, 12.094, 11.732], [0.613, 7.581, 11.479], [10.422, 8.559, 9.388], [9.053, 7.47, 2.391], [6.952, 10.779, 9.28], [11.047, 6.486, 13.841], [7.272, 3.747, 11.987], [14.143, 1.589, 13.799], [8.579, 7.457, 14.715], [13.47, 9.12, 7.84], [1.268, 6.666, 1.541], [12.53, 8.396, 11.116], [9.208, 1.455, 5.706], [0.128, 10.497, 4.138], [4.011, 3.276, 9.76], [5.3, 0.243, 13.324], [8.19, 14.592, 11.286], [1.301, 1.586, 9.63], [2.883, 6.583, 12.932], [1.796, 3.673, 6.026], [10.723, 12.243, 8.852], [11.705, 2.383, 12.855], [9.281, 10.82, 12.814], [4.55, 3.103, 12.53], [10.329, 4.897, 11.173], [14.378, 5.77, 13.679], [0.2, 2.606, 4.091], [0.691, 3.569, 12.715], [13.734, 0.784, 10.146], [8.259, 5.423, 6.881], [4.505, 5.18, 3.971], [5.58, 9.696, 13.186], [13.89, 5.12, 8.882], [2.687, 11.092, 12.898], [6.684, 7.222, 5.554], [4.972, 7.551, 11.527], [14.262, 11.763, 10.344], [2.703, 14.943, 14.331], [6.325, 5.073, 1.926], [5.595, 2.493, 0.913], [0.871, 13.177, 12.101], [1.542, 3.183, 1.732], [11.942, 1.474, 2.324], [12.62, 4.063, 1.813]]}}, "structure_relaxed_by_dft": {"cubic_cell_side_angstrom": 15.145, "positions_angstrom": {"Ge": [[0.383, 12.915, 8.224], [7.022, 11.261, 5.237], [13.591, 9.003, 5.252], [3.638, 12.742, 15.066], [12.969, 0.395, 7.824], [2.234, 14.481, 8.625], [11.124, 3.942, 14.958], [9.427, 1.941, 2.288], [14.625, 9.926, 1.611], [10.191, 12.9, 11.434], [3.519, 7.35, 2.906], [4.648, 10.267, 2.559], [8.061, 14.72, 4.465], [0.178, 5.785, 6.748], [11.044, 9.395, 2.668], [5.145, 0.501, 6.481], [11.926, 11.852, 0.115], [1.022, 9.282, 8.035], [5.514, 12.61, 8.209], [12.11, 4.148, 7.631]], "Se": [[8.914, 3.123, 0.271], [14.304, 11.892, 0.294], [12.861, 2.269, 6.293], [12.206, 13.675, 12.428], [7.988, 9.507, 6.523], [6.817, 11.193, 2.872], [2.854, 14.986, 6.387], [13.995, 13.772, 6.59], [4.871, 11.83, 6.062], [8.86, 12.732, 5.49], [1.628, 11.311, 6.92], [5.71, 14.947, 4.26], [10.701, 14.815, 8.322], [5.355, 2.846, 6.706], [2.988, 11.963, 2.076], [1.981, 9.353, 10.154], [8.477, 3.149, 4.098], [6.597, 14.737, 8.094], [4.918, 8.319, 1.205], [1.941, 7.389, 6.903], [1.18, 8.849, 0.352], [8.648, 14.829, 2.144], [11.453, 10.113, 13.69], [11.306, 14.042, 14.568], [10.666, 11.665, 2.118], [3.726, 12.997, 9.75], [12.855, 8.331, 1.568], [3.741, 9.193, 4.473], [11.268, 9.485, 5.048]], "Te": [[10.953, 6.033, 6.16], [13.821, 6.403, 4.69], [10.349, 3.08, 9.192], [8.737, 6.945, 10.674], [6.169, 12.982, 14.915], [6.93, 3.077, 9.254], [3.778, 1.793, 2.708], [6.651, 12.45, 11.726], [0.535, 7.558, 11.606], [10.683, 8.433, 9.418], [9.177, 7.59, 2.506], [7.124, 10.947, 9.341], [11.108, 6.428, 14.093], [7.017, 3.811, 12.062], [14.228, 1.526, 13.999], [8.636, 7.426, 14.973], [13.585, 9.343, 7.826], [1.386, 6.596, 1.55], [12.671, 8.633, 11.278], [9.296, 1.397, 5.783], [0.1, 10.582, 4.026], [4.181, 3.109, 9.308], [5.173, 0.548, 13.402], [8.349, 14.712, 11.324], [1.414, 1.55, 9.762], [2.981, 6.472, 12.854], [1.733, 3.795, 6.098], [11.065, 12.382, 8.982], [11.786, 2.278, 13.001], [9.092, 10.939, 12.812], [4.331, 3.245, 12.355], [10.527, 4.886, 11.394], [14.534, 5.726, 13.85], [0.195, 2.64, 4.134], [0.592, 3.491, 12.776], [13.918, 0.804, 10.185], [8.185, 5.545, 6.993], [4.641, 5.263, 4.082], [5.428, 10.054, 13.412], [14.033, 5.305, 8.976], [2.66, 11.132, 13.174], [6.639, 7.372, 5.649], [5.074, 7.775, 11.794], [14.582, 11.89, 10.455], [2.657, 15.113, 14.447], [6.531, 5.115, 2.129], [5.589, 2.66, 0.919], [1.095, 13.35, 12.124], [1.53, 3.203, 1.794], [11.954, 1.416, 2.426], [12.668, 3.996, 1.884]]}}, "run_times": ["melt and quench on a learned NEP in LAMMPS, and an anneal on PET-MAD-S 1.6, 6 runs (100 atoms): 719 to 939 s each on 4 vCPUs (AMD EPYC, Intel Xeon).", "r²SCAN+rVV10 relaxation in VASP, 6 runs (100 atoms): 600 to 1,326 s each on 16 vCPUs (AMD EPYC, Intel Xeon).", "r²SCAN response to a field in VASP, with no result: 74 s on 16 vCPUs (Intel Xeon).", "r²SCAN+rVV10 elastic constants in VASP, 6 runs (100 atoms): 806 to 1,618 s each on 16 vCPUs (AMD EPYC, Intel Xeon).", "HSE06 levels in VASP, 4 runs (100 atoms): 198 to 267 s each on 16 vCPUs (AMD EPYC, Intel Xeon).", "r²SCAN optical spectrum in VASP, 4 runs (100 atoms): 490 to 948 s each on 16 vCPUs (AMD EPYC, Intel Xeon).", "r²SCAN response to a field in VASP, 3 runs (100 atoms): 1,541 to 7,610 s each on 16 vCPUs (AMD EPYC, Intel Xeon).", "r²SCAN+rVV10 force constants in VASP, 2 runs (100 atoms): 575 to 734 s each on 16 vCPUs (AMD EPYC, Intel Xeon)."]}